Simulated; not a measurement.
{"formula": "EuAgP", "space_group": "P6_3/mmc", "property": "Mössbauer parameters", "of": {"nucleus": "151Eu"}, "method": {"name": "r²SCAN", "program": "dft", "known_error": "In our tests its isomer shifts missed 26 measured ones by 1.3 mm/s on average, of a range of 14."}, "notes": ["The parameters are for atoms at rest. Velocities are for the γ ray of 21.54 keV. The coupling is eQVzz, for the ground level's tabulated quadrupole moment Q of +903 mb (Stone, IAEA, INDC(NDS)-0833, 2021).", "The isomer shift is against EuF₃, from the density at the nucleus by a straight line that is fitted to the measured shifts of 26 sites. It spreads the shifts of Eu(II) about half as widely again as they are measured. For Eu(III) it has held only in oxides and a fluoride. Beside Cl and Br, r²SCAN left that ion partly divalent, and its shift 4 mm/s too low. We haven't compared this nucleus's calculated couplings with measured ones.", "Spin–orbit coupling is left out, which can move the gradients at and beside Eu. In our tests it moved some heavy elements' by next to nothing, and Bi's in Bi₂Se₃ by over half.", "The gradients are those of the magnetic state, whose order, uneven filling of the orbitals or slight distortion can give a site a gradient or an asymmetry that the structure's symmetry forbids.", "In a metal, Eu that is really trivalent or of intermediate valence can come out too nearly divalent, with a shift that is several mm/s too low.", "The remaining notes are on the crystal's structure and ground state.", "r²SCAN can make the volume of a compound of divalent Eu 5% too small.", "r²SCAN can choose the wrong magnetic order in a metal."], "caution": "The crystal's structure or ground state is in some doubt; see the notes after the results.", "structure": {"cell": {"a": 4.375, "c": 8.009}, "sites": [["Eu", "2a", 0, 0, 0], ["Ag", "2c", "1/3", "2/3", 0.25], ["P", "2d", "1/3", "2/3", 0.75]], "relaxed_in": "r²SCAN", "starting_structure": "a measured one from the Crystallography Open Database"}, "values": {"sites": {"Eu": {"isomer_shift_mm_per_s": -10.9, "quadrupole_coupling_mm_per_s": -0.5, "Vzz_1e21_V_per_m2": -0.4, "asymmetry": 0, "Vzz_axis": "along c"}}}, "ground_state": {"method": "r²SCAN", "program": "dft", "energy_above_hull_meV_per_atom": 0, "magnetic_order": "ferromagnetic"}, "notes_on_the_results": {"notes": ["No hyperfine field is given, since in our tests at Eu and Gd its contact part was 3 to 8 times the whole measured field.", "The remaining notes are on the crystal's structure and ground state.", "r²SCAN puts europium's filled 4f states too high, which often closes a gap, and then makes its magnetic order unreliable. In that functional the crystal's electrons nearly fill whole bands, so the real one may well be a semiconductor."]}, "run_times": {"this_property": ["r²SCAN single point with electric field gradients, 2 runs (6 atoms, spin-polarised): 21 s (1,800 k-points) and 39 s (3,610 k-points) on 16 vCPUs (AMD EPYC)."]}}